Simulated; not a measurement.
{"molecule": "LaCl2Br", "what": "How bromodichlorolanthanum ionises, takes up an electron and breaks into ions, in the gas", "formula": "BrCl2La", "about": "Each species is calculated as one molecule in vacuum, in its lowest form found. Molecules are chosen to fill series, and some have never been made.", "series": ["The ions of MCl2Br, in the gas", "The ions of LaCl2X, in the gas", "The ions of LaCl₃₋ₙBrₙ, in the gas", "Ions by the loss of Cl from MCl2Br, in the gas", "Ions by the loss of Cl from LaCl2X, in the gas", "Ions by the loss of Br from MCl2Br, in the gas", "Ions by the loss of X from LaCl2X, in the gas"], "method": {"program": "PySCF 2.15.1, with density fitting. Our own code converges most of its orbitals, by direct minimisation, moves the atoms, and does some of its sums in a faster order.", "structures": "Relaxed in ωB97X-D3(BJ) and def2-TZVP (def2-SVP on C and H past 12 atoms), with core potentials beyond Kr, and with diffuse s and p functions for an anion. Differences of its forces gave the harmonic vibrations. Hirshfeld's charges and spins rest on spherical, spin-restricted Hartree–Fock atoms in their ground configurations, with fractional fillings.", "search": "A neutral's shapes, conformers and spins were searched with the learned potential OrbMol-v2, and then with DFT. Each ion was relaxed in its likely spins, first in def2-SVP, from the neutral's structure, from forms that the potential proposed and, with up to 8 atoms, from stretched and bent ones. It's the lowest form that any start reached, even if its bonds changed. Other isomers weren't searched for, and may lie lower.", "energies": "Differences of single points on those structures, with all electrons and scalar relativity (X2C), in x2c-TZVPPall with diffuse s, p and d functions (on H, x2c-TZVPall with a diffuse s). Each electronic state is the lowest found in ωB97X-D3(BJ), and the other methods start from it. Open shells are unrestricted, and so is a singlet where that was found to lower it. The main method is ωB97M-V, whose VV10 term is added after convergence, and B2GP-PLYP is a double hybrid. Each species has the spin that is lowest in ωB97M-V, unless all three other functionals put another lower. PBE0, and r²SCAN more so, tend to spread a hole or an extra electron too widely, which makes such ions too stable. An anion counts only if it holds its electron, in ωB97M-V and at its own structure, since the energy of one that doesn't depends on the basis.", "CCSD(T)": "On BHandHLYP's determinant of the same state, in x2c-QZVPPall with diffuse s to f functions (on H, x2c-TZVPPall with diffuse s and p). The empty orbitals are cut to the natural ones with fillings over about 10⁻⁴, and MP2 adds the rest. The valence is correlated, with the outer core of groups 1 to 12 and the filled d shell of groups 13 and 14. It isn't extrapolated to a complete basis.", "shared_terms": "Every method's value includes the same spin–orbit shift, from two-component X2C with Boettger's screening, in a split-valence basis, with 30% exact and 70% non-collinear Slater exchange, whose spin part is scaled where a transition metal's spin would otherwise change. In tests that scaling itself lowered a state by up to 0.14 eV (2% of an ionisation energy), and which states had it isn't recorded. The shift can also miss much of a degenerate level's lowering, which matters most in small radicals of heavy metals. Adiabatic values and thresholds are for 0 K, with the same unscaled zero-point energies. Vertical ones have none. An affinity is positive where the anion lies below the neutral.", "neutrals_whose_search_was_refined_in_PBE0-D3(BJ)_in_dft": ["LaCl2Br", "LaCl2"]}, "checks_against_measurements": ["On 24 measured vertical ionisation energies of transition metals' compounds (d⁰ and d¹⁰ halides and oxides, metallocenes and two carbonyls), ωB97M-V is off by a mean of 0.22 eV (2.3%), which passes the limit of 5% that was set beforehand, as do its trends. Its mean signed error is -0.7%, and its largest is 0.64 eV. Its differences between related molecules are 32% off, and 27 of the 30 that are clearly not zero have the right sign. The other methods' mean errors are PBE0-D3(BJ) 3.5% on 24, r²SCAN-D4 4.2% on 24, B2GP-PLYP-D3(BJ) 4.2% on 24, CCSD(T) 1.6% on 16.", "On 23 measured adiabatic ionisation energies of transition metals' compounds (small oxides, carbonyls, Cp compounds and three monofluorides), ωB97M-V is off by a mean of 0.22 eV (2.9%), which passes the limit of 5% that was set beforehand, as do its trends. It had no case like this one, so this counts as unchecked.", "On 36 measured adiabatic electron affinities of transition metals' compounds (mostly oxides and carbonyls, with only two halides), ωB97M-V is off by a mean of 0.20 eV (9.8%), which passes the limit of 12% that was set beforehand, as do its trends. It had no case like this one, so this counts as unchecked.", "On 14 measured vertical detachment energies (two thirds of them of metal halides' closed-shell anions), ωB97M-V is off by a mean of 0.13 eV (2.7%), but that is too few to judge. It gave no value for 1 more. Its mean signed error is -2.0%, and its largest is 0.22 eV. Its differences between related molecules are 17% off, and 5 of the 5 that are clearly not zero have the right sign. The other methods' mean errors are PBE0-D3(BJ) 11.1% on 14, r²SCAN-D4 15.0% on 14, B2GP-PLYP-D3(BJ) 5.4% on 14, CCSD(T) 1.2% on 14.", "On 16 measured thresholds of dissociative ionisation (of halomethanes, three hydrides and three carbonyls), ωB97M-V is off by a mean of 0.25 eV (2.1%), which passes the limit of 3% that was set beforehand, as do its trends. It had no case like this one, so this counts as unchecked.", "Vertical affinities and the other thresholds have no check of their own."], "check_of_the_search": "120 of these molecules, of up to 25 atoms, were drawn at random and calculated again from other starts, with twice the search. Of 63 main-group ones, 59 kept their ionisation energies and adiabatic affinity within 0.05 eV (about 0.5% of an ionisation energy), and in 1 a value changed by over 0.2 eV or only one search found the ion. Of 57 with a transition metal, 54 kept their ionisation energies and adiabatic affinity within 0.05 eV (about 0.5% of an ionisation energy), and in none a value changed by over 0.2 eV or only one search found the ion.", "check_in_a_second_code": "Psi4 1.11 repeated ωB97M-V's single points for 56 small molecules drawn at random, from its own first guess and with no search for the electronic state. Of 99 adiabatic ionisation energies and affinities, 88 agree within 0.02 eV (about 0.2% of an ionisation energy, or 1% of an affinity), and 9 differ by over 0.1 eV. In 8 of those Psi4's total energies are the higher, as they would be if it stopped in a higher state. The median difference is 0.3 meV. ", "ionisation": {"vertical_ionisation_energy": {"eV": {"ωB97M-V": 10.58, "PBE0-D3(BJ)": 10.31, "r²SCAN-D4": 10.05, "B2GP-PLYP-D3(BJ)": 10.58, "CCSD(T)": 10.64}, "agreement": "They agree on its sign, and span 0.59 eV (6% of ωB97M-V's).", "of_which_eV": {"spin–orbit": -0.09}}, "adiabatic_ionisation_energy": {"eV": {"ωB97M-V": 9.74, "PBE0-D3(BJ)": 9.6, "r²SCAN-D4": 9.55, "B2GP-PLYP-D3(BJ)": 9.75, "CCSD(T)": 9.83}, "agreement": "They agree on its sign, and span 0.28 eV (3% of ωB97M-V's).", "of_which_eV": {"zero-point": 0.01, "spin–orbit": 0.01}}, "the_ion's_relaxation_from_the_neutral's_structure_in_ωB97M-V_eV": -0.94, "the_orbital_that_is_emptied_in_ωB97M-V": {"percent_on": {"Br 4p": 89, "Cl 3p": 7}, "rms_radius_Å": 1.7, "without_that_electron_it_is_a": "doublet"}}, "attachment": {"vertical_electron_affinity": {"eV": {"ωB97M-V": 1.32, "PBE0-D3(BJ)": 1.45, "r²SCAN-D4": 1.48, "B2GP-PLYP-D3(BJ)": 1.43, "CCSD(T)": 1.46}, "agreement": "They agree on its sign, and span 0.16 eV (12% of ωB97M-V's).", "of_which_eV": {"spin–orbit": 0.0}}, "adiabatic_electron_affinity": {"eV": {"ωB97M-V": 1.41, "PBE0-D3(BJ)": 1.5, "r²SCAN-D4": 1.54, "B2GP-PLYP-D3(BJ)": 1.51, "CCSD(T)": 1.55}, "agreement": "They agree on its sign, and span 0.14 eV (10% of ωB97M-V's).", "of_which_eV": {"zero-point": 0.01, "spin–orbit": -0.02}}, "anion's_vertical_detachment_energy": {"eV": {"ωB97M-V": 1.54, "PBE0-D3(BJ)": 1.66, "r²SCAN-D4": 1.67, "B2GP-PLYP-D3(BJ)": 1.63, "CCSD(T)": 1.67}, "agreement": "They agree on its sign, and span 0.13 eV (8% of ωB97M-V's).", "of_which_eV": {"spin–orbit": 0.0}}, "the_ion's_relaxation_from_the_neutral's_structure_in_ωB97M-V_eV": -0.11, "the_extra_electron's_orbital_in_the_relaxed_anion_in_ωB97M-V": {"percent_on": {"La 5d": 50, "La 6s": 41, "beyond the free atoms' filled and partly filled shells": 10}, "rms_radius_Å": 2.3, "without_that_electron_it_is_a": "singlet"}}, "breaking": {"a_threshold_is": "The least energy that an electron has to bring, for two parts at rest in their lowest forms. An ion can appear later than that, since no barrier or rate of breaking is calculated, and attachment happens only at the molecule's resonances, which aren't calculated either. A negative threshold means that the step gives out energy. To break a bond into neutrals or an ion pair, an electron usually has to excite the molecule first, which can take several eV more than the energy given. Only the breaks that are listed were calculated, and another, such as one within a ligand or the loss of H2 or HX, may need less.", "breaks": [{"parts": [{"species": "LaClBr", "name": "bromochlorolanthanum", "spins": {"LaClBr": "doublet", "LaClBr⁺": "singlet", "LaClBr⁻": "singlet"}, "in_ωB97M-V_eV": {"adiabatic ionisation energy": 5.86, "adiabatic electron affinity": 1.34}}, {"species": "Cl", "name": "chlorine atom", "spins": {"Cl": "doublet", "Cl⁺": "triplet", "Cl⁻": "singlet"}, "in_ωB97M-V_eV": {"adiabatic ionisation energy": 12.99, "adiabatic electron affinity": 3.59}}], "thresholds": [{"bond dissociation energy at 0 K": "LaCl2Br → LaClBr + Cl", "eV": {"ωB97M-V": 5.41, "PBE0-D3(BJ)": 5.25, "r²SCAN-D4": 5.28, "B2GP-PLYP-D3(BJ)": 5.23, "CCSD(T)": 5.29}, "agreement": "They agree on its sign, and span 0.18 eV (3% of ωB97M-V's).", "of_which_eV": {"zero-point": -0.03, "spin–orbit": -0.03}}, {"dissociative ionisation": "e⁻ + LaCl2Br → LaClBr⁺ + Cl + 2 e⁻", "eV": {"ωB97M-V": 11.28, "PBE0-D3(BJ)": 11.18, "r²SCAN-D4": 11.21, "B2GP-PLYP-D3(BJ)": 11.18, "CCSD(T)": 11.24}, "agreement": "They agree on its sign, and span 0.10 eV (1% of ωB97M-V's).", "of_which_eV": {"zero-point": -0.02, "spin–orbit": -0.04}, "dissociation_energy_of_LaCl2Br⁺_into_these_in_ωB97M-V_eV": 1.53}, {"dissociative ionisation": "e⁻ + LaCl2Br → LaClBr + Cl⁺ + 2 e⁻", "eV": {"ωB97M-V": 18.4, "PBE0-D3(BJ)": 18.22, "r²SCAN-D4": 18.31, "B2GP-PLYP-D3(BJ)": 18.12, "CCSD(T)": 18.19}, "agreement": "They agree on its sign, and span 0.28 eV (2% of ωB97M-V's).", "of_which_eV": {"zero-point": -0.03, "spin–orbit": 0.0}, "dissociation_energy_of_LaCl2Br⁺_into_these_in_ωB97M-V_eV": 8.65}, {"dissociative attachment": "e⁻ + LaCl2Br → LaClBr⁻ + Cl", "eV": {"ωB97M-V": 4.07, "PBE0-D3(BJ)": 4.09, "r²SCAN-D4": 4.04, "B2GP-PLYP-D3(BJ)": 3.92, "CCSD(T)": 3.79}, "agreement": "They agree on its sign, and span 0.30 eV (7% of ωB97M-V's).", "of_which_eV": {"zero-point": -0.03, "spin–orbit": -0.04}, "dissociation_energy_of_LaCl2Br⁻_into_these_in_ωB97M-V_eV": 5.48}, {"dissociative attachment": "e⁻ + LaCl2Br → LaClBr + Cl⁻", "eV": {"ωB97M-V": 1.83, "PBE0-D3(BJ)": 1.73, "r²SCAN-D4": 1.71, "B2GP-PLYP-D3(BJ)": 1.72, "CCSD(T)": 1.77}, "agreement": "They agree on its sign, and span 0.12 eV (7% of ωB97M-V's).", "of_which_eV": {"zero-point": -0.03, "spin–orbit": 0.01}, "dissociation_energy_of_LaCl2Br⁻_into_these_in_ωB97M-V_eV": 3.24}, {"ion pair": "e⁻ + LaCl2Br → LaClBr⁺ + Cl⁻ + e⁻", "eV": {"ωB97M-V": 7.69, "PBE0-D3(BJ)": 7.66, "r²SCAN-D4": 7.64, "B2GP-PLYP-D3(BJ)": 7.67, "CCSD(T)": 7.71}, "agreement": "They agree on its sign, and span 0.07 eV (1% of ωB97M-V's).", "of_which_eV": {"zero-point": -0.02, "spin–orbit": 0.0}}]}, {"parts": [{"species": "LaCl2", "name": "lanthanum dichloride", "spins": {"LaCl2": "doublet", "LaCl2⁺": "singlet", "LaCl2⁻": "singlet"}, "in_ωB97M-V_eV": {"adiabatic ionisation energy": 5.86, "adiabatic electron affinity": 1.28}}, {"species": "Br", "name": "bromine atom", "spins": {"Br": "doublet", "Br⁺": "triplet", "Br⁻": "singlet"}, "in_ωB97M-V_eV": {"adiabatic ionisation energy": 11.71, "adiabatic electron affinity": 3.23}}], "thresholds": [{"bond dissociation energy at 0 K": "LaCl2Br → LaCl2 + Br", "eV": {"ωB97M-V": 4.68, "PBE0-D3(BJ)": 4.63, "r²SCAN-D4": 4.66, "B2GP-PLYP-D3(BJ)": 4.66, "CCSD(T)": 4.64}, "agreement": "They agree on its sign, and span 0.05 eV (1% of ωB97M-V's).", "of_which_eV": {"zero-point": -0.02, "spin–orbit": -0.14}}, {"dissociative ionisation": "e⁻ + LaCl2Br → LaCl2⁺ + Br + 2 e⁻", "eV": {"ωB97M-V": 10.54, "PBE0-D3(BJ)": 10.56, "r²SCAN-D4": 10.59, "B2GP-PLYP-D3(BJ)": 10.61, "CCSD(T)": 10.58}, "agreement": "They agree on its sign, and span 0.07 eV (1% of ωB97M-V's).", "of_which_eV": {"zero-point": -0.01, "spin–orbit": -0.14}, "dissociation_energy_of_LaCl2Br⁺_into_these_in_ωB97M-V_eV": 0.79}, {"dissociative ionisation": "e⁻ + LaCl2Br → LaCl2 + Br⁺ + 2 e⁻", "eV": {"ωB97M-V": 16.39, "PBE0-D3(BJ)": 16.37, "r²SCAN-D4": 16.47, "B2GP-PLYP-D3(BJ)": 16.33, "CCSD(T)": 16.32}, "agreement": "They agree on its sign, and span 0.15 eV (1% of ωB97M-V's).", "of_which_eV": {"zero-point": -0.02, "spin–orbit": -0.19}, "dissociation_energy_of_LaCl2Br⁺_into_these_in_ωB97M-V_eV": 6.65}, {"dissociative attachment": "e⁻ + LaCl2Br → LaCl2⁻ + Br", "eV": {"ωB97M-V": 3.4, "PBE0-D3(BJ)": 3.51, "r²SCAN-D4": 3.47, "B2GP-PLYP-D3(BJ)": 3.39, "CCSD(T)": 3.19}, "agreement": "They agree on its sign, and span 0.32 eV (9% of ωB97M-V's).", "of_which_eV": {"zero-point": -0.03, "spin–orbit": -0.15}, "dissociation_energy_of_LaCl2Br⁻_into_these_in_ωB97M-V_eV": 4.81}, {"dissociative attachment": "e⁻ + LaCl2Br → LaCl2 + Br⁻", "eV": {"ωB97M-V": 1.45, "PBE0-D3(BJ)": 1.36, "r²SCAN-D4": 1.33, "B2GP-PLYP-D3(BJ)": 1.42, "CCSD(T)": 1.38}, "agreement": "They agree on its sign, and span 0.12 eV (8% of ωB97M-V's).", "of_which_eV": {"zero-point": -0.02, "spin–orbit": 0.01}, "dissociation_energy_of_LaCl2Br⁻_into_these_in_ωB97M-V_eV": 2.86}, {"ion pair": "e⁻ + LaCl2Br → LaCl2⁺ + Br⁻ + e⁻", "eV": {"ωB97M-V": 7.31, "PBE0-D3(BJ)": 7.3, "r²SCAN-D4": 7.27, "B2GP-PLYP-D3(BJ)": 7.38, "CCSD(T)": 7.32}, "agreement": "They agree on its sign, and span 0.11 eV (2% of ωB97M-V's).", "of_which_eV": {"zero-point": -0.01, "spin–orbit": 0.01}}]}], "notes": ["In ωB97M-V the lowest dissociative ionisation here is e⁻ + LaCl2Br → LaCl2⁺ + Br + 2 e⁻, at 10.54 eV. It's the lowest in the other methods too.", "In ωB97M-V the lowest dissociative attachment here is e⁻ + LaCl2Br → LaCl2 + Br⁻, at 1.45 eV. It's the lowest in the other methods too."]}, "structures": [{"species": "LaCl2Br", "spin": "singlet", "in_ωB97X-D3(BJ)": {"parts": [{"part": "La", "count": 1, "Hirshfeld_charge_e": 0.94}, {"part": "Cl", "count": 2, "distances_Å": {"La–Cl": 2.591}, "Hirshfeld_charge_e": -0.32}, {"part": "Br", "count": 1, "distances_Å": {"La–Br": 2.736}, "Hirshfeld_charge_e": -0.3}], "angles_degrees": {"Br–La–Cl": [119, 120], "Cl–La–Cl": [119]}, "zero_point_energy_eV": 0.066, "harmonic_wavenumbers_cm⁻¹": "19 59 71 239 334 347", "atoms_Å": "La 0.000 0.000 0.000; Cl -0.954 1.690 -1.716; Cl 0.802 0.857 2.309; Br 0.769 -2.488 -0.841"}}, {"species": "LaCl2Br⁺", "spin": "doublet", "⟨S²⟩_in_ωB97M-V": 0.76, "starts_relaxed": {"by the learned potential": 20, "by DFT": 8}, "in_ωB97X-D3(BJ)": {"parts": [{"part": "La", "count": 1, "Hirshfeld_charge_e": 1.17, "Hirshfeld_spin": 0.01}, {"part": "Cl", "count": 1, "distances_Å": {"La–Cl": 2.496}, "Hirshfeld_charge_e": -0.2, "Hirshfeld_spin": 0.0}, {"part": "Cl", "count": 1, "distances_Å": {"La–Cl": 2.627}, "Hirshfeld_charge_e": -0.07, "Hirshfeld_spin": 0.38}, {"part": "Br", "count": 1, "distances_Å": {"La–Br": 2.823}, "Hirshfeld_charge_e": 0.1, "Hirshfeld_spin": 0.61}], "angles_degrees": {"Br–La–Cl": [61, 109], "Cl–La–Cl": [111]}, "zero_point_energy_eV": 0.073, "harmonic_wavenumbers_cm⁻¹": "38 59 174 186 322 391", "atoms_Å": "La 0.000 0.000 0.000; Cl 0.290 1.780 -1.725; Cl 1.911 0.111 1.800; Br 2.174 -1.794 -0.171"}}, {"species": "LaCl2Br⁻", "spin": "doublet", "⟨S²⟩_in_ωB97M-V": 0.75, "starts_relaxed": {"by the learned potential": 20, "by DFT": 8}, "in_ωB97X-D3(BJ)": {"parts": [{"part": "La", "count": 1, "Hirshfeld_charge_e": 0.25, "Hirshfeld_spin": 0.95}, {"part": "Cl", "count": 2, "distances_Å": {"La–Cl": 2.668}, "Hirshfeld_charge_e": -0.42, "Hirshfeld_spin": 0.02}, {"part": "Br", "count": 1, "distances_Å": {"La–Br": 2.818}, "Hirshfeld_charge_e": -0.41, "Hirshfeld_spin": 0.02}], "angles_degrees": {"Br–La–Cl": [117, 118], "Cl–La–Cl": [116]}, "zero_point_energy_eV": 0.057, "harmonic_wavenumbers_cm⁻¹": "30 54 66 201 282 291", "atoms_Å": "La 0.000 0.000 0.000; Cl -0.690 1.821 -1.824; Cl 0.982 0.950 2.293; Br 1.053 -2.429 -0.965"}}], "run_times": ["ωB97X-D3(BJ) relaxations of a neutral species, with its vibrations, and its single points in four functionals and with spin–orbit coupling, and its ions at that structure, its Hartree–Fock orbitals and its dipole in small fields, in PySCF (4 atoms): 346 s on 8 vCPUs (AMD EPYC).", "CCSD(T) in a quadruple-zeta basis, in PySCF, 12 runs (3 to 4 atoms): 60 to 1,970 s each on 8 vCPUs (AMD EPYC).", "search over the ions' shapes, conformers and spins, with the learned potential OrbMol-v2, 3 runs (3 to 4 atoms): 16 to 21 s each on 4 vCPUs (AMD EPYC).", "ωB97X-D3(BJ) relaxations of a cation, with its vibrations, and its single points in four functionals and with spin–orbit coupling, in PySCF (4 atoms): 499 s on 8 vCPUs (AMD EPYC).", "ωB97X-D3(BJ) relaxations of an anion, with its vibrations, and its single points in four functionals and with spin–orbit coupling, in PySCF (4 atoms): 327 s on 8 vCPUs (AMD EPYC).", "search over shapes, conformers and spins, with the learned potential OrbMol-v2 (3 atoms): 12 s on 4 vCPUs (AMD EPYC).", "ωB97X-D3(BJ) relaxations of a neutral species, with its vibrations, and its single points in four functionals and with spin–orbit coupling, and its ions at that structure, its Hartree–Fock orbitals and its dipole in small fields, in PySCF, 4 runs (1 to 3 atoms): 18 to 788 s each on 4 vCPUs (AMD EPYC).", "ωB97X-D3(BJ) relaxations of a cation, with its vibrations, and its single points in four functionals and with spin–orbit coupling, in PySCF, 4 runs (1 to 3 atoms): 14 to 349 s each on 4 vCPUs (AMD EPYC).", "ωB97X-D3(BJ) relaxations of an anion, with its vibrations, and its single points in four functionals and with spin–orbit coupling, in PySCF, 4 runs (1 to 3 atoms): 13 to 1,259 s each on 4 vCPUs (AMD EPYC).", "CCSD(T) in a quadruple-zeta basis, in PySCF, 6 runs (1 atoms): 6 to 16 s each on 4 vCPUs (AMD EPYC)."]}